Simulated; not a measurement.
{"formula": "YbBi2O4I", "space_group": "P4/mmm", "property": "band gap", "method": {"name": "HSE06, without phonons or spin–orbit coupling", "program": "dft", "known_error": "We have no test on such magnets, and in our tests on 44 magnetic insulators of 3d metals HSE06 missed the measured gap by 0.7 eV on average."}, "notes": ["Whether the gap is direct is judged in the zone of the magnetic cell, which is twice as large as the crystal's primitive cell and folds its bands.", "Spin–orbit coupling, which is left out, splits a partly filled f shell, and may change this gap markedly.", "The remaining notes are on the crystal's structure and ground state.", "r²SCAN binds trivalent Yb too weakly, by about 0.6 eV for each Yb atom beyond its usual error, and divalent YbCl₂ by 0.4, in our tests against measurement. It also puts Yb's filled 4f levels too high, which narrows the gap of a compound of divalent Yb or closes it.", "r²SCAN can choose the wrong magnetic order, or give one to a crystal that really has none."], "values": {"band_gap_eV": 2.22, "gap_type": "direct", "least_direct_gap_eV": 2.22, "band_gap_with_spin_orbit_eV": null}, "structure": {"cell": {"a": 3.885, "c": 9.668}, "sites": [["Yb", "1a", 0, 0, 0], ["Bi", "2h", 0.5, 0.5, 0.2532], ["O", "4i", 0, 0.5, 0.1393], ["I", "1b", 0, 0, 0.5]], "relaxed_in": "r²SCAN", "starting_structure": "a measured one from the Crystallography Open Database"}, "ground_state": {"method": "r²SCAN", "program": "dft", "energy_above_hull_meV_per_atom": 0, "band_gap_eV": 0.51, "band_gap_with_spin_orbit_eV": 0.37, "magnetic_order": "antiferromagnetic"}, "notes_on_the_results": {"notes": ["HSE06 with spin–orbit coupling isn't set up here for magnets. The change that the coupling makes in r²SCAN would leave a gap of 2.08 eV, but what it does to this partly filled shell there needn't hold in HSE06."]}, "run_times": {"this_property": ["HSE06 single point with band energies (16 atoms, 32 k-points, bands at 6 k-points, spin-polarised): 5.3 min on 16 vCPUs (AMD EPYC)."]}}